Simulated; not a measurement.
{"formula": "ZrAu4Al3", "space_group": "R-3m", "property": "optical response and colour of a metal", "method": {"name": "r²SCAN", "program": "dft", "known_error": "In our tests on 21 metals, its reflectance near 633 nm missed the measured one by 4 percentage points in the median, but by 19 to 28 in copper, TiN and AuAl₂, and in an earlier test by 38 in VN."}, "notes": ["The spectrum is that of independent particles, without local fields or spin–orbit coupling. The free electrons' damping isn't calculated, but taken as 0.1 eV. The transitions between bands are smeared by 0.1 eV, and their lifetimes, which would smooth peaks and dips, are left out.", "A reflectance is a flat surface's at normal incidence, and the colour is that of its mirror reflection in daylight. They and ε are means over polarisations. The film is free-standing and has that mean ε, and the sunlight is AM1.5G. The sphere is far smaller than the wavelength, and a value for a range is a mean over photon energy. The dip is the lowest clear local minimum from 390 to 750 nm, and its place is only rough.", "r²SCAN puts the filled d bands of Au too high, so any transitions from them begin too low, in a true metal by some tenths of an eV.", "The lowest plasmon is taken as the first energy at which ε₁ rises through zero with an ε₂ under 2, or under 5 if that zero is sharp. The strongest peak of energy loss can lie far higher. Over 8 eV ε₁ often grazes zero, so the plasmon can be many eV wide, and another zero could have counted. Its energy hasn't been tested against measurement."], "values": {"unscreened_plasma_energy_of_free_electrons_eV": 4.66, "least_unscreened_plasma_energy_over_polarisations_eV": 3.88, "polarisation_of_plasmon_and_onset": "across c", "lowest_plasmon_eV": 15.12, "interband_onset_eV": null, "reflectance_percent": {"450 nm": 58, "550 nm": 60, "633 nm": 62, "650 nm": 62}, "permittivity_at_633_nm": {"ε1": -5.5, "ε2": 27}, "dip_in_reflectance": {"wavelength_nm": 400, "reflectance_percent": 54}, "interband_ε2": {"0.5 eV": 67, "0.75 eV": 62, "1 eV": 40, "1.25 eV": 35, "1.5 eV": 32, "2 eV": 26, "3 eV": 14, "5 eV": 5.4}, "plasmonic_quality_−ε1/ε2_at_633_nm": 0.21, "colour_CIELAB": {"L*": 82, "a*": -1, "b*": 2, "C*": 2}, "sunlight_absorbed_by_an_opaque_piece_percent": 37, "daylight_through_a_10_nm_film_percent": 18, "width_of_hyperbolic_range_eV": 0.0, "absorption_of_a_small_sphere_in_water_um2_per_um3": {"400 to 700 nm": 13, "700 to 1350 nm": 4.3}, "mean_interband_ε2_from_800_to_2500_nm": 46}, "structure": {"cell": {"a": 4.4, "c": 24.586}, "sites": [["Zr", "3a", 0, 0, 0], ["Au", "6c", 0, 0, 0.13], ["Au", "6c", 0, 0, 0.3912], ["Al", "3b", 0, 0, 0.5], ["Al", "6c", 0, 0, 0.2527]], "relaxed_in": "r²SCAN", "starting_structure": "a calculated one from the Alexandria database"}, "ground_state": {"method": "r²SCAN", "program": "dft", "energy_above_hull_meV_per_atom": 71, "magnetic_order": "none"}, "notes_on_the_results": {"notes": ["The free electrons' plasma energy is 4.66 eV (5.0 across c and 3.9 along c). The plasmon is given for light polarised across c, where the crystal conducts best. That polarisation's ε₁ first rises through zero at 3.05 eV, but with an ε₂ of 17 that is too damped to count as a plasmon. The lowest zero that is sharp, or has little loss, is the plasmon at 15.12 eV.", "Up to 8 eV, the mean ε₂ of the transitions between bands has local peaks of 69 at 0.6 eV and 5.0 at 7.3 eV. For light polarised across c, the ε₂ of the transitions between bands is already over 1 at 0.3 eV, the lowest energy that is looked at, so no onset is given. A clear window, in which it stays under 1 just above the plasmon, is looked for only where the plasmon lies under 5 eV.", "At 633 nm, depending on the polarisation, it reflects 58% across c and 68% along c, a contrast of 10 points.", "The absorption of a small sphere of it in water has no strong, clear peak between 0.5 and 5 eV, but rises to 98 μm² per μm³ by 5 eV. The sphere's plasmon needs ε₁ near −3.5 and a small ε₂.", "From 6.55 eV to 7.15 eV, ε₁ is negative for one polarisation and positive for another, and that is the widest of several such stretches. But to count as hyperbolic it has to be larger in size than ε₂ in both, and no such range is 0.05 eV wide. Within that stretch it comes nearest at 6.71 eV, where ε is −0.40 + 4.4i across c and 0.34 + 3.8i along c."]}, "run_times": {"this_property": ["r²SCAN single point with independent-particle optics (8 atoms, 500 k-points, 97 bands, k·p interpolation between the k-points): 2.0 min on 4 vCPUs (Intel Xeon)."]}}